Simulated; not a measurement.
{"formula": "TiIr3B4", "space_group": "P6_3/m", "property": "relaxed structure and formation energy", "method": {"name": "r²SCAN", "program": "our DFT code", "known_error": "On alloys and other crystals with few anions or none in our tests, it missed measured formation enthalpies by 0.05 eV per atom and volumes by 1.5% on average. Its competing phases and elements may have used any of our builds. Put on one zero, their energies agreed within 0.13 meV per atom in nine of ten, but about one magnetic run in fifty ended in another state."}, "notes": ["A learned potential took the relaxation's first steps, and DFT finished it. No distortion of lower symmetry was looked for, except any that an order of spins or orbitals brings, so the crystal may be unstable against one.", "The values with spin–orbit coupling rest on a further run, with no atom moved. All the others leave it out. In our tests on six compounds, our DFT code and VASP differed by 0.01 eV per atom on average in the coupling's effect on the formation energy.", "The hull is built from a list of measured and predicted phases of these elements, in the same method. Most of those were relaxed by a learned potential and then loosely by DFT, which in a few left the potential's cell as it was.", "In our tests the cohesive energies of 22 transition metals missed by 0.4 eV per atom on average, and a compound carries its elements' errors in proportion.", "The states at the Fermi level are averaged over about 0.1 eV.", "A label such as B1 counts that element's sites, in the structure's order.", "The formation energy is relative to ω-Ti (lower in r²SCAN than its usual form), fcc Ir and α-rhombohedral B.", "Our list of phases has no other structure of this formula, so none was compared."], "values": {"formation_energy_eV_per_atom": -0.503, "energy_above_hull_meV_per_atom": 76, "cohesive_energy_eV_per_atom": 6.85, "band_gap_eV": 0.0, "states_at_fermi_level_per_eV_per_atom": 0.41, "unenhanced_sommerfeld_coefficient_mJ_per_K2_per_mol_of_atoms": 0.97, "density_g_per_cm3": 13.21, "volume_Å3_per_atom": 10.49, "magnetic_order": "none", "formation_energy_with_spin_orbit_eV_per_atom": -0.487, "band_gap_with_spin_orbit_eV": 0.0, "states_at_fermi_level_with_spin_orbit_per_eV_per_atom": 0.44, "dimensions_of_bonding": 3, "is_polar": false, "nearest_neighbours_Å": {"B–B": 1.73, "Ir–B": 2.1, "Ti–B": 2.53}, "neighbours": {"Ti": "9 B (3 at 2.53 and 6 at 2.59 Å) and 9 Ir (6 at 2.85 and 3 at 3.09 Å)", "Ir": "6 B at 2.10 to 2.41 Å, 4 Ir at 2.84 Å and 3 Ti (2 at 2.85 and 1 at 3.09 Å)", "B1": "2 B at 1.73 Å (180° apart) and 6 Ir at 2.41 Å", "B2": "4 Ir (1 at 2.10, 1 at 2.12 and 2 at 2.17 Å), 2 B at 2.14 Å and 3 Ti (1 at 2.53 and 2 at 2.59 Å)"}, "shortest_distances_of_other_pairs_Å": {"Ti–Ti": 3.46}, "lowest_mixture_of_other_formulas": [{"formula": "Ir4B3", "space_group": "Fmm2", "share_of_atoms": 0.615, "formation_energy_eV_per_atom": -0.26, "structure_is_from": "our own calculations"}, {"formula": "TiB2", "space_group": "P6/mmm", "share_of_atoms": 0.352, "formation_energy_eV_per_atom": -1.115, "structure_is_from": "the Materials Project"}, {"formula": "Ti4Ir12B", "space_group": "P4/mmm", "share_of_atoms": 0.033, "formation_energy_eV_per_atom": -0.791, "structure_is_from": "our own calculations"}], "energy_above_that_mixture_meV_per_atom": 76}, "structure": {"cell": {"a": 7.483, "c": 3.462}, "sites": [["Ti", "2c", "1/3", "2/3", 0.25], ["Ir", "6h", 0.3329, 0.0793, 0.25], ["B", "2b", 0, 0, 0], ["B", "6h", 0.4517, 0.403, 0.25]], "relaxed_in": "r²SCAN", "before_relaxation": {"source": "a guess, made by putting other elements into another crystal's structure, and relaxing or resizing it with learned potentials", "space_group": "P6_3/m", "cell": {"a": 7.507, "c": 3.453}, "sites": [["Ti", "2c", "1/3", "2/3", 0.25], ["Ir", "6h", 0.3348, 0.0849, 0.25], ["B", "2b", 0, 0, 0], ["B", "6h", 0.4513, 0.4054, 0.25]]}}, "notes_on_the_results": {"notes": ["The relaxed crystal is itself among the listed phases, one built by analogy with a form of HfIr₃B₄.", "No lower state came from starting with parallel or opposed spins. The first, coarse run had moments, which died in the relaxation."]}, "run_times": {"relaxation_and_ground_state": ["The learned potential PET-MAD, first guess at the structure, which DFT may not use (16 atoms): 14 s on 4 vCPUs (Intel Xeon).", "Our DFT code, r²SCAN single point, 7 runs (16 atoms): from 10 s (250 k-points, light settings) to 35 s (250 k-points, spin-polarised, light settings) on 4 vCPUs (Intel Xeon), summing to 2.4 min.", "Our DFT code, r²SCAN single point, 4 runs: from 10 s (16 atoms, 686 k-points) to 75 s (32 atoms, 180 k-points, spin-polarised, light settings) on 16 vCPUs, summing to 2.9 min.", "Our DFT code, r²SCAN relaxation, 2 runs (16 atoms, 275 k-points, spin-polarised, 6 steps): 22 s each on 16 vCPUs (Intel Xeon).", "Our DFT code, r²SCAN single point with band energies (16 atoms, 297 k-points, bands at 166 k-points): 16 s on 16 vCPUs (Intel Xeon).", "Our DFT code, r²SCAN single point with density of states (16 atoms, 144 k-points, 1,152-point k-mesh for the density of states): 9 s on 16 vCPUs (Intel Xeon).", "Our DFT code, r²SCAN+SOC single point with density of states (16 atoms, 144 k-points, 1,152-point k-mesh for the density of states): 30 s on 16 vCPUs (Intel Xeon).", "Together these used 83 vCPU-minutes."]}}